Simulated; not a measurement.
{"formula": "KCdCl3", "space_group": "Pnma", "property": "dielectric response", "method": {"name": "r²SCAN perturbation theory for the field, and r²SCAN+rVV10 finite displacements for the vibrations, at 0 K", "program": "dft", "known_error": "In our tests against measurements, in r²SCAN, electronic permittivities of main-group and closed-shell compounds were typically 4% too high (65 crystals), and static ones under 20 were 4% off (85, mostly measured at room temperature)."}, "notes": ["The indices and the reflectance, at normal incidence, hold well below the gap and above the vibrations, and the polarisability is by Clausius and Mossotti's relation. A single permittivity is a mean over directions, and the single index and the reflectance follow from the mean electronic permittivity. The principal indices are listed lowest first, and the birefringence is their spread.", "Tensors have x along a and y in the plane of a and b, and a Born tensor is that of the atom at its site's listed position, with a row for each direction of the field. An element's sites are numbered in the structure's order.", "The listed frequencies are harmonic, at Γ and transverse, with each degenerate set given once. Stability away from Γ wasn't calculated.", "The remaining notes are on the crystal's structure and ground state.", "The gap of a halide in r²SCAN+rVV10 is typically 25 to 35% too narrow, by our tests."], "structure": {"cell": {"a": 8.687, "b": 3.985, "c": 14.473}, "sites": [["K", "4c", 0.0766, 0.25, 0.1771], ["Cd", "4c", 0.3282, 0.25, 0.9441], ["Cl", "4c", 0.2034, 0.25, 0.7873], ["Cl", "4c", 0.3372, 0.25, 0.5104], ["Cl", "4c", 0.4776, 0.25, 0.1043]], "relaxed_in": "r²SCAN+rVV10", "starting_structure": "a calculated one from the Materials Project"}, "values": {"static_permittivity": 7.07, "electronic_permittivity": 3.0, "ionic_permittivity": 4.07, "refractive_index": 1.73, "principal_refractive_indices": [1.717, 1.72, 1.762], "birefringence": 0.045, "reflectance_below_the_gap": 0.072, "electronic_polarisability_Å3_per_formula_unit": 12.0, "static_permittivity_tensor": [[7.47, 0, 0], [0, 7.71, 0], [0, 0, 6.03]], "electronic_permittivity_tensor": [[2.96, 0, 0], [0, 3.1, 0], [0, 0, 2.95]], "born_charges_e": [{"site": "K", "mean": 1.23, "tensor": [[1.28, 0, -0.06], [0, 1.11, 0], [0.08, 0, 1.32]]}, {"site": "Cd", "mean": 2.3, "tensor": [[2.15, 0, 0.2], [0, 2.68, 0], [0.21, 0, 2.08]]}, {"site": "Cl1", "mean": -1.12, "tensor": [[-1.09, 0, -0.17], [0, -0.94, 0], [-0.18, 0, -1.32]]}, {"site": "Cl2", "mean": -1.21, "tensor": [[-1.12, 0, -0.25], [0, -1.55, 0], [-0.2, 0, -0.97]]}, {"site": "Cl3", "mean": -1.21, "tensor": [[-1.22, 0, -0.15], [0, -1.29, 0], [-0.13, 0, -1.11]]}], "infrared_active_frequencies_cm-1": [34, 56, 67, 69, 88, 90, 113, 122, 127, 130, 136, 141, 141, 166, 166, 177, 183, 185, 220, 232, 243, 255], "permittivity_that_each_adds": [0.04, 0.14, 0.1, 0.22, 0.0, 0.13, 0.25, 0.65, 0.23, 0.07, 0.1, 0.73, 0.14, 0.64, 0.0, 0.0, 0.2, 0.21, 0.14, 0.0, 0.05, 0.01], "other_optical_frequencies_cm-1": [35, 38, 53, 57, 60, 61, 61, 86, 89, 98, 99, 106, 109, 110, 110, 110, 122, 123, 129, 133, 138, 139, 149, 150, 167, 167, 181, 193, 194, 204, 207, 226, 228, 250, 262], "highest_polar_longitudinal_frequency_cm-1": 263}, "measured": ["Measured: refractive index 1.708 (powder, at 589 nm, middle principal value, grain immersion in white light).", "Measured: refractive index 1.7 (powder, at 589 nm, least principal value, grain immersion in white light)."], "ground_state": {"method": "r²SCAN+rVV10", "program": "dft", "energy_above_hull_meV_per_atom": 0, "magnetic_order": "none"}, "notes_on_the_results": {"notes": ["Of the 4.07 that the ions add to the mean permittivity, 0.73 comes from the vibration at 141 cm⁻¹ (kinetic energy 64% Cl and 32% K), 0.65 from that at 122 cm⁻¹ (79% Cl and 16% K) and 0.64 from that at 166 cm⁻¹ (78% Cl and 21% Cd). The lowest vibration that adds 0.1 or more is at 56 cm⁻¹ (47% Cd, 39% Cl and 14% K), and adds 0.14. The polar vibrations' mean frequency, weighted by what each adds and taken over inverse squares, is 116 cm⁻¹. That leaves out those under 56 cm⁻¹, which together add only 0.04.", "The lowest optical vibration's kinetic energy is 58% Cd and 39% Cl, and the highest one's 79% Cl and 19% Cd.", "The structure's symmetry forbids piezoelectricity."]}, "run_times": {"this_property": ["r²SCAN+rVV10 finite-difference Γ-point phonons with their ground state (20 atoms, 20 k-points): 83 s on 16 vCPUs (AMD EPYC).", "r²SCAN DFPT permittivity and Born charges with their ground state (20 atoms, 20 k-points, further k-points of its own for the field's response): 24 s on 16 vCPUs (AMD EPYC).", "Together these used 29 vCPU-minutes."]}}